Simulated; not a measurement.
{"formula": "Ca3IrO6", "space_group": "P2_1/c", "property": "lattice thermal conductivity", "of": {"temperature_K": 300}, "method": {"name": "the phonons' Boltzmann equation with three-phonon, four-phonon and isotope scattering but none by spins, and wave-like tunnelling between branches, on forces from r²SCAN", "program": "The DFT code, phono3py 4.13 and FourPhonon 1.3, with our own scripts for the force constants", "known_error": "In our test of r²SCAN near 300 K on 44 crystals that are bonded in three dimensions, it lay typically 13% above single crystals' measured values and 50% above polycrystals', and one in ten was off by a factor of 2. None of those was a metal or a magnet, or held hydrogen."}, "notes": ["The crystal is taken as perfectly ordered, and any mixing of its elements on one kind of site, as in a solid solution, would usually lower the conductivity, and greatly if their masses differ widely.", "The conductivity is a mean over directions, for the perfect lattice as it is at 0 K, whether or not that survives to this temperature.", "The force constants were fitted to the forces in 36 randomly displaced supercells, with Born charges found by perturbation theory with PBEsol+U, on the crystal as relaxed in that, with a U of 2.5 eV on Ir.", "The strongest bonds set the cubic forces' share, which says little of a loosely held atom.", "The carriers' medians are weighted by the heat that each mode carries, and that of the free path needn't be the product of the other two. These medians follow whichever modes still carry the heat, so more scattering can raise them.", "Branches are counted from the lowest at each wavevector.", "The phonons' mesh has 315 wavevectors, and a listed mode's share of the heat is that of all its equivalent wavevectors together. The modes nearest Γ also stand for the longer waves that the mesh misses, so their shares, and those of the lowest frequencies, depend on the mesh. The four-phonon rates are sampled at random, so the lifetime and share of a mode that is scattered mostly that way can be far off.", "Tunnelling between branches is in the conductivity, and is left out of the shares of the heat and of the medians.", "An element's sites are numbered in the order in which the structure lists them.", "The heat capacity and the diffusivity too are the vibrations' alone.", "Wavevectors q are in the reciprocal axes of the conventional cell.", "The values leave out spin–orbit coupling.", "The remaining notes are on the crystal's structure and ground state.", "The magnetic orders were compared without spin–orbit coupling, which is strong on Ir, and can change which is lowest.", "r²SCAN can choose the wrong magnetic order, or give one to a crystal that really has none."], "caution": "The crystal's structure or ground state is in some doubt; see the notes after the results.", "structure": {"cell": {"a": 5.518, "b": 5.807, "c": 9.688, "beta": 124.67}, "sites": [["Ca", "2a", 0, 0, 0], ["Ca", "4e", 0.2636, 0.0617, 0.7456], ["Ir", "2d", 0.5, 0, 0.5], ["O", "4e", 0.1586, 0.0515, 0.2738], ["O", "4e", 0.2679, 0.6779, 0.0519], ["O", "4e", 0.4003, 0.2235, 0.0694]], "relaxed_in": "r²SCAN", "starting_structure": "a calculated one from the Open Quantum Materials Database"}, "values": {"conductivity_W_per_m_K": 3.1, "conductivity_by_axis_W_per_m_K": {"a": 2.9, "b": 3.1, "c": 3.2}, "isotopically_pure_conductivity_W_per_m_K": 3.1, "conductivity_in_100_nm_grains_W_per_m_K": 2.4, "conductivity_by_axis_within_one_100_nm_grain_W_per_m_K": {"a": 2.2, "b": 2.4, "c": 2.5}, "frequency_below_which_heat_is_carried_in_100_nm_grains_cm-1": {"50%": 71, "90%": 232}, "percent_of_heat_by_the_lowest_three_branches_in_100_nm_grains": 65, "lattice_thermal_diffusivity_mm2_per_s": 1.2, "isochoric_heat_capacity_MJ_per_m3_K": 2.57, "heat_carriers": {"median_free_path_nm": 24, "median_speed_km_per_s": 3.1, "median_lifetime_ps": 6.5, "percent_of_heat_capacity_that_carries_half_the_heat": 0.51}, "frequency_below_which_heat_is_carried_cm-1": {"50%": 58, "90%": 189}, "percent_of_heat_by_frequency_cm-1": {"0 to 50": 36, "50 to 100": 42, "100 to 150": 8, "150 to 200": 5, "200 to 250": 3, "250 to 300": 2, "over 300": 4}, "percent_of_heat_by_branch": {"1": 22, "2": 26, "3": 26, "4": 3, "5": 2, "6": 1, "7 to 60": 20}, "modes_that_carry_the_most_heat": [{"branch": 3, "at": "q = (0, 1/7, 0)", "equivalent_wavevectors": 2, "frequency_cm-1": 54, "speed_km_per_s": 6.2, "lifetime_ps": 13, "percent_of_heat": 4.1}, {"branch": 3, "at": "q = (1/9, 0, −1/5)", "equivalent_wavevectors": 2, "frequency_cm-1": 47, "speed_km_per_s": 5.9, "lifetime_ps": 17, "percent_of_heat": 4.0}, {"branch": 3, "at": "q = (0, 0, 1/5)", "equivalent_wavevectors": 2, "frequency_cm-1": 53, "speed_km_per_s": 6.0, "lifetime_ps": 14, "percent_of_heat": 3.5}, {"branch": 3, "at": "q = (1/9, 0, 0)", "equivalent_wavevectors": 2, "frequency_cm-1": 47, "speed_km_per_s": 5.6, "lifetime_ps": 13, "percent_of_heat": 2.9}, {"branch": 1, "at": "q = (0, 1/7, 0)", "equivalent_wavevectors": 2, "frequency_cm-1": 27, "speed_km_per_s": 3.1, "lifetime_ps": 34, "percent_of_heat": 2.8}, {"branch": 3, "at": "q = (1/9, 1/7, −1/5)", "equivalent_wavevectors": 4, "frequency_cm-1": 70, "speed_km_per_s": 5.5, "lifetime_ps": 6.7, "percent_of_heat": 2.6}, {"branch": 2, "at": "q = (1/9, 0, −1/5)", "equivalent_wavevectors": 2, "frequency_cm-1": 26, "speed_km_per_s": 3.3, "lifetime_ps": 34, "percent_of_heat": 2.6}, {"branch": 3, "at": "q = (0, 1/7, 1/5)", "equivalent_wavevectors": 4, "frequency_cm-1": 72, "speed_km_per_s": 5.4, "lifetime_ps": 6.5, "percent_of_heat": 2.5}], "heat_capacity_weighted_anharmonic_linewidth_percent_of_frequency": 3.3, "cubic_forces_at_classical_thermal_displacements_percent_of_harmonic": 16, "four_phonon_percent_of_heat_carrying_phonons_scattering": 17, "tunnelling_percent_of_conductivity": 17}, "ground_state": {"method": "r²SCAN", "program": "dft", "energy_above_hull_meV_per_atom": 0, "magnetic_order": "antiferromagnetic"}, "notes_on_the_results": {"notes": ["The forces are those of the antiferromagnetic state that was calculated, at 0 K. Its spins then have less symmetry than the crystal, so the fit averages the force constants over their domains, and misses the harmonic forces by 0.3%. Heat that the spins carry is left out, and so is their scattering of phonons. That scattering would lower the lattice's part, above all where the spins are disordered. In our test at 300 K, MnF₂, MnO and MnTe, and NiO and Fe₂O₃ with a U, came out at 0.7 to 1.4 times their measured conductivities, but Cr₂O₃ at 3.4 times.", "The conductivity would be 20% higher without four-phonon scattering, and unchanged in the relaxation-time approximation.", "Our own correction for the longest sound waves, which phono3py's mesh samples poorly, gives 16% of the conductivity.", "The grains' walls are taken to scatter every phonon. The conductivity in grains includes 0.53 W/(m K) of tunnelling, which was calculated again with the walls' scattering added to the modes' widths. The values by axis within one grain include tunnelling.", "Tunnelling isn't calculated again for the mean values without four-phonon scattering and with one isotope of each element, but is held at 0.52 W/(m K).", "By the fitted force constants, the lowest optical mode at Γ is 80 cm⁻¹, moving the atoms mostly along a, with 56% of its kinetic energy on Ir, 26% on O (13% on O2) and 18% on Ca (15% on Ca2); and the lowest mode of the waves that double the cell, at q = (1/2, 0, 0), is 53 cm⁻¹, with 50% of its kinetic energy on Ca (29% on Ca2 and 21% on Ca1) and 50% on O (20% on O1 and 15% on O2). A mode can be low because its atoms are heavy, so these shares needn't show which atom is held most loosely.", "A separate calculation of its harmonic spectrum, by frozen waves, found no imaginary mode at its own wavevectors.", "The remaining notes are on the crystal's structure and ground state.", "Without a U, the gap in r²SCAN of a compound with moments on an open d shell can be several times too narrow."]}, "run_times": {"this_property": ["Drawing of randomly displaced supercells: 3 s on 4 vCPUs (Intel Xeon).", "r²SCAN single point, 40 runs (spin-polarised): from 39 s (120 atoms, 4 k-points) to 3.6 min (200 atoms, 2×2×2 k-mesh) on 16 vCPUs, summing to 58 min.", "PBEsol+U single point, 8 runs (40 atoms, spin-polarised): from 14 s (16 k-points) to 44 s (96 k-points) on 16 vCPUs, summing to 3.3 min.", "PBEsol+U search for the lowest filling of the orbitals (40 atoms, 8 k-points, spin-polarised, light settings): 28 s on 4 vCPUs (AMD EPYC).", "PBEsol+U relaxation (40 atoms, 36 k-points, spin-polarised, 6 steps): 73 s on 16 vCPUs (AMD EPYC).", "PBEsol+U single point with band energies, 3 runs (40 atoms, 90 k-points, spin-polarised): from 47 s (bands at 30 k-points) to 2.3 min (bands at 175 k-points) on 16 vCPUs (AMD EPYC), summing to 3.9 min.", "PBEsol+U DFPT permittivity and Born charges with their ground state (40 atoms, 90 k-points, 144-point k-mesh for the field's response in a reduced basis, spin-polarised): 20 min on 32 vCPUs (Intel Xeon).", "phono3py and FourPhonon, phonon Boltzmann transport with three-phonon scattering and randomly sampled four-phonon processes, after a fit of force constants to given forces (20 atoms, 315 three-phonon q-points): 5.0 min on 16 vCPUs (AMD EPYC).", "Together these used 29 vCPU-hours."]}}